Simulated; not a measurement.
{"formula": "Ba3SrO4", "space_group": "Pm-3m", "property": "quasiparticle band gap", "method": {"name": "G₀W₀ from r²SCAN, without phonons or spin–orbit coupling, but for the values that name the coupling", "program": "dft", "known_error": "In our tests on 25 oxides such as SnO₂, CaO and LaAlO₃, G₀W₀ from r²SCAN missed 12 measured band gaps by 0.4 eV on average, either way, and lay 0.3 above 13 edges of absorption."}, "notes": ["For the gap with spin–orbit coupling, each band edge is moved as the coupling moves it in r²SCAN.", "Excitons absorb light below this gap: by some tens of meV in a covalent semiconductor, by up to several tenths of an eV in an oxide, and by 1 to 4 eV where molecular ions or separate groups, such as NO₂⁻ or VO₄³⁻, hold them.", "The DFT code gives the quasiparticle levels, and our own scripts extrapolate them in plane waves and k-points and interpolate them onto a denser mesh of k-points."], "caution": "The crystal's structure or ground state is in some doubt; see the notes after the results.", "values": {"band_gap_eV": 4.05, "gap_type": "direct", "valence_top_at": "Γ", "conduction_bottom_at": "Γ", "least_direct_gap_eV": 4.05, "numerical_error_eV": 0.11, "quasiparticle_weight_at_valence_top": 0.76, "quasiparticle_weight_at_conduction_bottom": 0.84, "gap_between_the_same_states_in_r²SCAN_eV": 2.51, "gap_between_the_same_states_with_bare_exchange_eV": 11.3, "band_gap_with_spin_orbit_eV": 3.95, "least_direct_gap_with_spin_orbit_eV": 3.95}, "structure": {"cell": {"a": 5.462}, "sites": [["Ba", "3c", 0, 0.5, 0.5], ["Sr", "1a", 0, 0, 0], ["O", "1b", 0.5, 0.5, 0.5], ["O", "3d", 0.5, 0, 0]], "relaxed_in": "r²SCAN", "starting_structure": "a calculated one from the Materials Project"}, "ground_state": {"method": "r²SCAN", "program": "dft", "energy_above_hull_meV_per_atom": 36, "band_gap_eV": 2.51, "magnetic_order": "none"}, "notes_on_the_results": {"notes": ["On 32 k-points, with the screening and the empty bands cut off at 100 eV, G₀W₀'s gap is an unconverged 3.39 eV. Extrapolating the mesh, from 16 and 32 points, changes that by +0.01 eV. Extrapolating the basis, by runs with harder PAW files and cutoffs of up to 260 eV on a coarser mesh, and by a remainder that is fitted to higher cutoffs in small cells, changes it by +0.65 eV. The numerical error is about ±0.11 eV, mostly from the basis.", "The remaining notes are on the crystal's structure and ground state.", "Another structure of this formula, one from Alexandria in space group Cmmm, lies 13 meV per atom below the crystal."]}, "run_times": {"this_property": ["G₀W₀@r²SCAN quasiparticle energies with their ground state, 6 runs (8 atoms): from 3 s (4 k-points, 402 bands, 100 eV screening cutoff) to 23 s (4 k-points, 1,583 bands, 260 eV screening cutoff) on 4 vCPUs, summing to 79 s.", "r²SCAN single point with band energies (8 atoms, 54 k-points, bands at 3 k-points): 6 s on 4 vCPUs (Intel Xeon Platinum 8488C).", "r²SCAN+SOC single point with band energies (8 atoms, 54 k-points, with a search for the band edges over many further k-points): 3 s on one H100 GPU.", "Together these used 5.7 vCPU-minutes and 3 s of an H100."]}}